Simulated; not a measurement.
{"formula": "KLiTiTe3", "space_group": "P2_1/m", "property": "band gap", "method": {"name": "HSE06, without phonons or spin–orbit coupling, but for the values that name the coupling", "program": "dft", "known_error": "In our tests on 27 semiconductors to which it gave under 1 eV, HSE06 missed the measured gap by 0.2 eV on average."}, "notes": ["The change that spin–orbit coupling makes to the gap is from HSE06 made self-consistent with it.", "In our tests on 16 gaps under 4 eV, HSE06 with the coupling was 0.2 eV narrower than measured on average, and it can be 1 eV narrower in an ionic crystal.", "Coordinates of k are in the reciprocal axes of the conventional cell."], "structure": {"cell": {"a": 8.458, "b": 4.083, "c": 10.691, "beta": 110.24}, "sites": [["K", "2e", 0.2288, 0.25, 0.1973], ["Li", "2e", 0.429, 0.25, 0.8971], ["Ti", "2e", 0.8067, 0.25, 0.3387], ["Te", "2e", 0.4093, 0.25, 0.6413], ["Te", "2e", 0.7635, 0.25, 0.0736], ["Te", "2e", 0.9469, 0.25, 0.6212]], "relaxed_in": "r²SCAN+rVV10", "starting_structure": "a calculated one from the Alexandria database"}, "values": {"band_gap_eV": 0.51, "gap_type": "indirect", "valence_top_at": "Γ", "conduction_bottom_at": "zone-boundary point k = (0, 0, 0.5)", "least_direct_gap_eV": 0.55, "least_direct_gap_at": "Γ", "band_gap_with_spin_orbit_eV": 0.32, "least_direct_gap_with_spin_orbit_eV": 0.36}, "ground_state": {"method": "r²SCAN+rVV10", "program": "dft", "energy_above_hull_meV_per_atom": 27, "band_gap_eV": 0.12, "band_gap_with_spin_orbit_eV": 0.0, "magnetic_order": "none"}, "notes_on_the_results": {"notes": ["The remaining notes are on the crystal's structure and ground state.", "Spin–orbit coupling takes the ground state's density of states at the Fermi level from 0.00 to 0.06 per eV per atom."]}, "run_times": {"this_property": ["HSE06 single point with band energies, 6 runs (12 atoms): from 17 s (30 k-points, bands at 8 k-points) to 49 s (12 k-points, bands at 5 k-points) on 16 vCPUs, summing to 2.8 min.", "HSE06 single point, 3 runs (12 atoms): from 11 s (12 k-points) to 30 s (48 k-points) on 16 vCPUs (Intel Xeon), summing to 62 s.", "HSE06+SOC single point (12 atoms, 30 k-points): 4.8 min on 16 vCPUs (Intel Xeon).", "HSE06+SOC single point with band energies, 2 runs (12 atoms, 30 k-points, bands at 7 k-points): 1.8 min each on 32 vCPUs (AMD EPYC).", "Together these used 4.2 vCPU-hours."]}}